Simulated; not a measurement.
{"formula": "Mn2As", "space_group": "Pm", "property": "magnetic ground state among collinear orders", "method": {"name": "r²SCAN", "program": "dft", "known_error": "On metals of V to Ni other than oxides and halides in our tests, it told rightly whether a magnet has a net moment or is an antiferromagnet in 82 of 96, made strong magnets' net moments 14% too large on average, and gave moments to 13 of 22 that have no magnetic order. Its competing phases and elements may have used one too. Put on one zero, their energies agreed within 0.13 meV per atom in nine of ten, but about one magnetic run in fifty ended in another state."}, "notes": ["The moments are spins alone, and a site's is that within a sphere whose radius is about 0.4 of its atom's shortest bond.", "A label such as Mn5 counts that element's sites, in the structure's order.", "r²SCAN can give a metal moments that are too large, or that the real one lacks, and can choose the wrong order.", "r²SCAN's large moments on Mn made several metals' volumes over 5% too large in our tests."], "caution": "Some of these results are doubtful; see the notes after them.", "values": {"magnetic_order": "antiferromagnetic", "kind_of_order_is_decided_in_this_method": false, "net_moment_μB_per_formula_unit": 0.0, "site_moments_μB": {"Mn5": [4.02, -4.02], "Mn6": [3.87, -3.87], "Mn4": [4.04, -4.04], "Mn1": [3.19, -3.19], "Mn3": [3.3, -3.3], "Mn2": [3.37, -3.37], "As2": [0.04, -0.04]}, "list_of_orders": [{"order": "the ground state's order (spins opposed in 2/3 of the Mn–Mn pairs at 2.85 Å, all at 2.89 Å and 2/3 at 2.99 Å)", "energy_meV_per_magnetic_atom": -109}, {"order": "spins opposed in none of the Mn–Mn pairs at 2.85 Å, all at 2.89 Å and all at 2.99 Å", "energy_meV_per_magnetic_atom": -108}, {"order": "spins opposed in 2/3 of the Mn–Mn pairs at 2.85 Å, all at 2.89 Å and 1/3 at 2.99 Å", "energy_meV_per_magnetic_atom": -98}, {"order": "spins opposed in none of the Mn–Mn pairs at 2.85 Å, 1/3 at 2.89 Å and all at 2.99 Å", "energy_meV_per_magnetic_atom": -71}, {"order": "parallel spins", "energy_meV_per_magnetic_atom": 0}]}, "structure": {"cell": {"a": 6.475, "b": 3.769, "c": 6.492, "beta": 119.52}, "sites": [["Mn", "1a", 0, 0, 0], ["Mn", "1a", 0.237, 0, 0.7268], ["Mn", "1a", 0.4989, 0, 0.2386], ["Mn", "1b", 0.2468, 0.5, 0.4024], ["Mn", "1b", 0.6552, 0.5, 0.9811], ["Mn", "1b", 0.8378, 0.5, 0.5988], ["As", "1a", 0.5811, 0, 0.6513], ["As", "1a", 0.909, 0, 0.3224], ["As", "1b", 0.2496, 0.5, 0.9908]], "relaxed_in": "r²SCAN", "starting_structure": "a calculated one from the Materials Cloud three-dimensional crystals database, as copied in the data set Massive Atomic Diversity"}, "ground_state": {"method": "r²SCAN", "program": "dft", "energy_above_hull_meV_per_atom": 40}, "notes_on_the_results": {"notes": ["By their coarse meshes of k-points, the list's energies can be several meV off.", "The crystal's relaxation began in space group P-62m with 9 atoms in the primitive cell, and didn't keep that symmetry.", "The crystal lies 40 meV per atom above another structure of this formula, a measured one (COD 9008324) in space group P4/nmm.", "The magnetic order is undecided, since the lowest states are too close to rank with confidence. One of them has a net moment of 2.6 μB per formula unit, and the values are for another. Spins are parallel out to 2.81 Å, and opposed in all of the Mn2–Mn4 pairs at 2.85 Å and in all of the Mn1–Mn2 pairs at 2.86 Å.", "This is the lowest state found from 29 collinear starts. The list's distances and energies, per Mn, are from rougher runs with fewer k-points, on one structure close to the final one. With the two compared states relaxed and with the full k-points, this state lies 92 meV per Mn below parallel spins. The list leaves out further states, from −67 up."]}}